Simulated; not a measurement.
{"formula": "Ba8RhP3Br4", "space_group": "R-3m", "property": "orbital make-up of the electronic states", "method": {"name": "r²SCAN+rVV10, with Löwdin's projections of the states", "program": "our DFT code", "known_error": "In our tests on 61 crystals, our DFT code and VASP agreed within 0.05 eV on a centre and 1 point on a share nine times in ten, but another choice of orbitals often changes a share by 10 to 60% of itself, and typically moves a centre by 0.1 eV, or by 0.3 for an early metal's d and 0.7 for a metal's p."}, "notes": ["Our DFT code projects the states on free atoms' orbitals, made orthogonal by Löwdin's method, and our own script averages over energy, so counts and shares are approximate.", "A shell's centre is the mean energy of the middle 80% of its filled states, over all its element's atoms, and its marks are the means around their 10% and 90% points. Its count includes its share of the bonds, so a formally empty shell has one too.", "Energies are from the valence-band top, and states are counted down to −12 eV, or −17 for Ba 5p, P 3p and Br 4p. A shell may have gaps between its marks, so its centre is a mean and needn't be a level. Weight in a distant band can pull a mark far out, and the centre too.", "The shares of the highest filled and the lowest empty state are means over any states that are degenerate with them. Those within 0.3 eV can differ, since a flatter band nearby can outweigh that state.", "The empty d shell of Ba is projected on for the shares, and not for the counts.", "The d shell of Ba is wide enough to take in part of the neighbours' states, so its weight in the filled states can be too high.", "These states are calculated without spin–orbit coupling, which would split Ba 5p and Br 4p.", "The remaining notes are on the crystal's structure and ground state.", "In our tests on compounds of Rh, Ir, Pd, Pt or Au with oxygen or a halogen, the gap in r²SCAN+rVV10 was typically 30 to 50% narrower than HSE06's, which may itself be too wide."], "caution": "Some of these results are doubtful; see the notes after them.", "structure": {"cell": {"a": 9.244, "c": 23.436}, "sites": [["Ba", "6c", 0, 0, 0.261], ["Ba", "18h", 0.1637, 0.8363, 0.0703], ["Rh", "3a", 0, 0, 0], ["P", "9e", 0.5, 0, 0], ["Br", "3b", 0, 0, 0.5], ["Br", "9d", 0.5, 0, 0.5]], "relaxed_in": "r²SCAN+rVV10", "starting_structure": "a calculated one from the Alexandria database"}, "values": {"filled_shells": {"Ba 5p": {"electrons_per_atom": 6.0, "centre_eV": -12.79, "lower_mark_eV": -13.1, "upper_mark_eV": -12.6}, "Rh 4d": {"electrons_per_atom": 9.2, "centre_eV": -0.48, "lower_mark_eV": -0.7, "upper_mark_eV": -0.3}, "P 3p": {"electrons_per_atom": 5.0, "centre_eV": -0.43, "lower_mark_eV": -1.2, "upper_mark_eV": -0.2}, "Br 4p": {"electrons_per_atom": 5.8, "centre_eV": -4.13, "lower_mark_eV": -4.4, "upper_mark_eV": -3.8}}, "shares_within_0.3_eV_of_the_valence_band_top_percent": {"P 3p": 51, "Ba 5d": 26, "Rh 4d": 9, "Br 4p": 1, "the rest": 12}, "shares_within_0.3_eV_of_the_conduction_band_bottom_percent": {"Ba 5d": 80, "Rh 4d": 3, "P 3p": 3, "Br 4p": 1, "the rest": 13}, "shares_of_the_highest_filled_state_percent": {"Ba 5d": 39, "P 3p": 12, "Rh 4d": 3, "Br 4p": 3, "the rest": 43}, "shares_of_the_lowest_empty_state_percent": {"Ba 5d": 85, "Rh 4d": 10, "the rest": 4}}, "ground_state": {"method": "r²SCAN+rVV10", "program": "our DFT code", "energy_above_hull_meV_per_atom": 0, "magnetic_order": "none"}, "notes_on_the_results": {"notes": ["The highest energy at which Ba 5p holds most of the states is −12.54 eV, and the next band begins 4.70 eV above that.", "The rest of the states lies in shells that aren't named, such as most elements' outer s, or in no orbital, as between the atoms. At the highest filled state it is so large that the named shells are a poor description. Most metals' empty p shells aren't projected on, so their neighbours' counts and shares take in part of that weight."]}, "run_times": {"this_property": ["Our DFT code, r²SCAN+rVV10 single point with density of states, 2 runs (16 atoms, 4×4×4 k-mesh, 8×8×8 k-mesh for the density of states): 38 to 54 s each on 16 vCPUs.", "Of these, the runs added for the analysis of the shells (methods run: r²SCAN+rVV10) used 10 vCPU-minutes.", "Of these, the runs added for the analysis of the band edges (methods run: r²SCAN+rVV10) used 14 vCPU-minutes.", "A calculation may also rest on runs that weren't added for it."]}}